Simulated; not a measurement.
{"formula": "Mg3Ag2Zn", "space_group": "P4/mmm", "property": "optical response and colour of a metal", "method": {"name": "r²SCAN", "program": "dft", "known_error": "In our tests on 21 metals, its reflectance near 633 nm missed the measured one by 4 percentage points in the median, but by 19 to 28 in copper, TiN and AuAl₂, and in an earlier test by 38 in VN."}, "notes": ["The spectrum is that of independent particles, without local fields or spin–orbit coupling. The free electrons' damping isn't calculated, but taken as 0.1 eV. The transitions between bands are smeared by 0.1 eV, and their lifetimes, which would smooth peaks and dips, are left out.", "A reflectance is a flat surface's at normal incidence, and the colour is that of its mirror reflection in daylight. They and ε are means over polarisations. The film is free-standing and has that mean ε, and the sunlight is AM1.5G. The sphere is far smaller than the wavelength, and a value for a range is a mean over photon energy.", "r²SCAN puts the filled d bands of Ag too high, so any transitions from them begin too low, in a true metal by some tenths of an eV.", "The lowest plasmon is taken as the first energy at which ε₁ rises through zero with an ε₂ under 2, or under 5 if that zero is sharp. The strongest peak of energy loss can lie far higher. Over 8 eV ε₁ often grazes zero, so the plasmon can be many eV wide, and another zero could have counted. Its energy hasn't been tested against measurement."], "structure": {"cell": {"a": 3.307, "c": 9.761}, "sites": [["Mg", "1a", 0, 0, 0], ["Mg", "2g", 0, 0, 0.3348], ["Ag", "2h", 0.5, 0.5, 0.1686], ["Zn", "1d", 0.5, 0.5, 0.5]], "relaxed_in": "r²SCAN", "starting_structure": "a calculated one from the Alexandria database"}, "values": {"unscreened_plasma_energy_of_free_electrons_eV": 7.76, "least_unscreened_plasma_energy_over_polarisations_eV": 7.4, "polarisation_of_plasmon_and_onset": "none, as they are those of the mean ε", "lowest_plasmon_eV": 9.1, "interband_onset_eV": null, "reflectance_percent": {"450 nm": 85, "550 nm": 84, "633 nm": 83, "650 nm": 83}, "permittivity_at_633_nm": {"ε1": -31, "ε2": 20}, "interband_ε2": {"0.5 eV": 49, "0.75 eV": 26, "1 eV": 33, "1.25 eV": 31, "1.5 eV": 30, "2 eV": 17, "3 eV": 3.8, "5 eV": 1.8}, "plasmonic_quality_−ε1/ε2_at_633_nm": 1.6, "colour_CIELAB": {"L*": 94, "a*": 0, "b*": 0, "C*": 1}, "sunlight_absorbed_by_an_opaque_piece_percent": 17, "daylight_through_a_10_nm_film_percent": 20, "width_of_hyperbolic_range_eV": 0.0, "absorption_of_a_small_sphere_in_water_um2_per_um3": {"400 to 700 nm": 8.0, "700 to 1350 nm": 2.6}, "mean_interband_ε2_from_800_to_2500_nm": 31}, "ground_state": {"method": "r²SCAN", "program": "dft", "energy_above_hull_meV_per_atom": 20, "magnetic_order": "none"}, "notes_on_the_results": {"notes": ["The free electrons' plasma energy is 7.76 eV (7.9 across c and 7.4 along c). With the transitions between bands, the lowest plasmon lies at 9.10 eV, where the mean ε₁ rises through zero and ε₂, with the free electrons' part, is 0.96.", "Up to 8 eV, the mean ε₂ of the transitions between bands has a local peak of 34 at 1.1 eV. It is already over 1 at 0.3 eV, the lowest energy that is looked at, so no onset is given. A clear window, in which it stays under 1 just above the plasmon, is looked for only where the plasmon lies under 5 eV.", "Between 0.5 and 5 eV, a small sphere of it in water absorbs with its most prominent peak at 4.99 eV, where its cross-section for each volume is 281 μm² per μm³ and ε is −3.3 + 1.8i. The sphere's plasmon needs ε₁ near −3.5 and a small ε₂."]}, "run_times": {"this_property": ["r²SCAN single point with independent-particle optics (6 atoms, 588 k-points, 147-point k-mesh for the optics, 74 bands, k·p interpolation between the k-points): 41 s on 4 vCPUs (AMD EPYC)."]}}